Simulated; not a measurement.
{"property": "core-level binding energies and their shifts (XPS)", "molecule": "Me2S2", "molecule_name": "dimethyl disulfide", "structure_from": "One conformer of a single free molecule, which r²SCAN+rVV10 in our DFT code relaxed from the learned potential OrbMol's. Some such vapours are largely dimers, and some of these compounds may never have been made.", "definition": "A binding energy is the energy that takes one electron out of that atom's core shell, with the other electrons relaxed and the nuclei held, as in the main line of an X-ray photoelectron spectrum (XPS). It counts from the vacuum level. A shift is this line less the other, so that a positive one is a higher binding energy. Its initial-state part is the change in the depth of the shell's Kohn–Sham level without a hole, and its final-state part is the rest, which is negative where the hole is better screened. Satellites, multiplets and vibrations are left out.", "method": "Plane-wave PAW DFT in VASP 6.6.1, in r²SCAN, HSE06, RPBE and PBEsol, all on that one structure, with a cutoff of 450 eV, real-space projectors, Gaussian smearing of 0.05 eV and a cube 16 Å wide, with the Coulomb kernel cut off. The PAW files are C, S_GW and H. Each energy is the difference of two self-consistent total energies, with and without the hole (ΔSCF). The hole is spherical and has no spin, and the rest of the core is frozen. The runs have no spin. The electron leaves the molecule. With a hole the bands' fillings are held, with few or no empty bands, so VASP's warnings of too few bands and of their order are expected. The energy is minimised until a step gains under 3 meV, or for at most 40 steps (twice, if those still gain over 30), in PBEsol from the ground state's orbitals, and then in each other functional from the last one's. That aims at the state which grows out of the ground state, though where the hole pulls an empty level down, electrons can drift into it. Charges are Bader's, from critic2, and count the hole's own. They're only a rough guide to a shift, since a hole makes its atom's basin swell, and the border between two atoms of one element moves easily.", "scale": "The calculation gives only differences, so each functional is made to match one measured line of each element, which no shift depends on: C 1s at 290.84 eV in CH4 gas (as given by Wang and Chong, 2025); S 2p3/2 at 170.2 eV in H2S gas (as given by Jolly, 1980).", "known_errors": "Our lab check was on free molecules. r²SCAN missed 90 measured shifts between two gases or two atoms of one by 0.14 eV on average, or 7% of their mean size (HSE06 by 0.16 eV, RPBE by 0.21 eV and PBEsol by 0.17 eV), and by 0.8 at most, and had the right sign in 86 of the 86 of 0.2 eV or more. That met our own marks. On the molecules by which we chose the PAW files, r²SCAN's shifts differed on average from those of all-electron PySCF, whose whole core relaxes, by 0.05 eV for C (1%; 10 molecules; 0.03 eV in the final-state part alone) and 0.29 eV for S (6%; 6 molecules; 0.05 eV in the final-state part alone). A line also depends on its structure: bonds 0.02 Å shorter moved one molecule's Hf 4f by 0.22 eV.", "second_code": "PySCF repeated the shifts on the same structures, also with a spherical hole that has no spin, but always in the line's own shell, and with the whole core relaxed. Its r²SCAN has all electrons, scalar relativity (X2C), and Dyall's triple-zeta basis, with its core functions on the hole's atom. That missed 84 of our check's measured shifts by 0.14 eV on average, or 7%, where VASP's r²SCAN missed them by 0.13. Its CCSD(T) correlates the valence of a Hartree–Fock state, in which our own script holds the hole as a fixed potential. It has no relativity, and def2-TZVP, which is uncontracted on the hole's atom. That missed 59 of our check's measured shifts by 0.07 eV on average, or 3%, where VASP's r²SCAN missed them by 0.10.", "lines": [{"line": "C 1s", "atom": "C1", "which_is": "C bonded to 3 H and S", "atoms_like_it_with_itself": 2, "bond_lengths_ang": {"H": [1.09, 1.09, 1.09], "S": [1.81]}, "binding_energy_eV": {"r²SCAN": 291.08, "HSE06": 291.12, "RPBE": 291.0, "PBEsol": 291.08}, "shifts": [{"from": "free CH4's C bonded to 4 H", "eV": {"r²SCAN": 0.24, "HSE06": 0.28, "RPBE": 0.16, "PBEsol": 0.24}, "initial-state_part_in_r²SCAN_eV": 1.32, "final-state_part_in_r²SCAN_eV": -1.08}], "that_shift_in_PySCF": {"eV": {"r²SCAN": 0.25, "CCSD(T)": 0.26}}, "in_r²SCAN": {"bader_charge_without_and_with_the_hole_e": [-0.07, -1.08]}}, {"line": "S 2p3/2", "atom": "S2", "which_is": "S bonded to C and S", "atoms_like_it_with_itself": 2, "bond_lengths_ang": {"C": [1.81], "S": [2.03]}, "binding_energy_eV": {"r²SCAN": 169.25, "HSE06": 169.27, "RPBE": 169.19, "PBEsol": 169.29}, "shifts": [{"from": "free H2S's S bonded to 2 H", "eV": {"r²SCAN": -0.95, "HSE06": -0.93, "RPBE": -1.01, "PBEsol": -0.91}, "initial-state_part_in_r²SCAN_eV": 0.13, "final-state_part_in_r²SCAN_eV": -1.08}], "that_shift_in_PySCF": {"eV": {"r²SCAN": -0.97, "CCSD(T)": -0.9}}, "in_r²SCAN": {"bader_charge_without_and_with_the_hole_e": [-0.02, 0.02]}}], "agreement_of_the_functionals": {"shifts_whose_sign_they_agree_on": 2, "shifts_whose_sign_they_disagree_on": 0, "their_mean_span": "0.11 eV, or 18% of the shifts' mean size"}, "structure": {"about": "In Å. The atoms with lines are numbered.", "atoms": ["C1 0.00 0.00 0.00", "S2 1.12 1.36 0.41", "C 3.73 0.06 -0.40", "S 2.79 0.42 1.10", "H 4.66 -0.40 -0.07", "H 3.95 0.98 -0.95", "H 3.19 -0.64 -1.04", "H 0.40 -0.60 -0.81", "H -0.18 -0.62 0.88", "H -0.93 0.47 -0.32"]}, "run_times": ["a molecule's ground state and core hole in PySCF, in r²SCAN, 2 runs (10 atoms): 81 to 83 s each on 16 vCPUs (AMD EPYC).", "a molecule's ground state and core hole in PySCF, in CCSD(T), 2 runs (10 atoms): 221 to 229 s each on 16 vCPUs (Intel Xeon)."]}